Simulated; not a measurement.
{"formula": "LiBiI4", "space_group": "P2/m", "property": "band gap under pressure", "method": {"name": "r²SCAN+rVV10, from cells of slightly less and more volume with the shape and atoms relaxed, at 0 K", "program": "dft", "known_error": "In our tests of r²SCAN on nine mostly stiff crystals without moments, the gap's dE/d ln V was on average 1.0 eV from the measured one and its dE/dP 7 meV per GPa, though a soft crystal's error per GPa can be many times that."}, "notes": ["Its molecules, chains or layers are only weakly bound to one another, so the modulus, and any slope per GPa, is rough.", "The slopes leave out spin–orbit coupling, which can change them.", "The remaining notes are on the crystal's structure and ground state.", "Without spin–orbit coupling, the gap in r²SCAN+rVV10 of a compound of Pb, Bi or Po can be far wider than the real one, as it is in PbTe and Bi₂Te₃.", "With spin–orbit coupling a gap in r²SCAN+rVV10 is usually too narrow, so it needn't be nearer the real one than the gap without."], "caution": "Some of these results are doubtful; see the notes after them.", "structure": {"cell": {"a": 7.456, "b": 4.317, "c": 7.37, "beta": 108.92}, "sites": [["Li", "1a", 0, 0, 0], ["Bi", "1e", 0.5, 0.5, 0], ["I", "2m", 0.2461, 0, 0.7364], ["I", "2n", 0.2361, 0.5, 0.242]], "relaxed_in": "r²SCAN+rVV10", "starting_structure": "a calculated one from the Alexandria database"}, "values": {"gap_slope_with_pressure_meV_per_GPa": -75.5, "gap_slope_with_log_volume_eV": 1.08, "least_direct_gap_slope_with_log_volume_eV": -0.6, "hydrostatic_bulk_modulus_GPa": 14.4}, "ground_state": {"method": "r²SCAN+rVV10", "program": "dft", "energy_above_hull_meV_per_atom": 18, "band_gap_eV": 2.07, "band_gap_with_spin_orbit_eV": 1.34, "magnetic_order": "none"}, "notes_on_the_results": {"notes": ["With 2% less and more volume (steps of 0.02 in ln V), and the shape and atoms relaxed, the pressure changes by +0.31 and −0.26 GPa, which is a bulk modulus of 14.4 GPa. Each 1% of volume changes a by 0.28%, b by 0.21% and c by 0.47%, and the angles too.", "The r²SCAN+rVV10 gap changes by −23 meV when squeezed and by +21 meV when stretched, so dE/d ln V is 1.08 eV and dE/dP is −75.5 meV per GPa.", "The least direct gap changes by +13 meV when squeezed and by −11 meV when stretched, so its dE/d ln V is −0.60 eV and its dE/dP is 41.7 meV per GPa.", "A slope of under 1 eV in the volume is within the method's error, so even its sign is unsure.", "The remaining notes are on the crystal's structure and ground state.", "The crystal lies 18 meV per atom above another structure of this formula, one from our own calculations in space group P2/c."]}, "run_times": {"this_property": ["r²SCAN+rVV10 relaxation in a fixed cell, 7 runs (6 atoms, 168 k-points): from 5 s (1 step) to 40 s (4 steps) on 16 vCPUs (Intel Xeon), summing to 1.8 min.", "r²SCAN+rVV10 single point with band energies, 3 runs (6 atoms, 48 k-points): from 15 s to 17 s (both of those: bands at 49 k-points) on 4 vCPUs (Intel Xeon), summing to 48 s.", "Together these used 33 vCPU-minutes."]}}